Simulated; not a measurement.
{"formula": "La4Re6O19", "space_group": "I23", "property": "electric field gradients and quadrupole couplings", "method": {"name": "r²SCAN", "program": "dft", "known_error": "In our tests on 74 crystals, none a known magnet or with a U, 83 quadrupole couplings lay typically 10% from the measured ones, but small ones can be far off, and in four salts with nearly degenerate d orbitals Fe's Mössbauer splittings were mostly 1.6 to 3 times too large."}, "notes": ["The gradients are for atoms at rest. Vzz is the tensor's principal value of largest size. A coupling is the size of eQVzz/h, for the isotope's tabulated quadrupole moment Q (Stone, IAEA, INDC(NDS)-0833, 2021). A site's number counts its element's sites in the structure's order. The gradients are calculated with harder PAW data than usual, which can change the gradients at elements other than Re by about a tenth.", "Spin–orbit coupling is left out, which can move the gradients at and beside Re. In our tests it moved some heavy elements' by next to nothing, and Bi's in Bi₂Se₃ by over half.", "The gradients are those of the magnetic state, whose order, uneven filling of the orbitals or slight distortion can give a site a gradient or an asymmetry that the structure's symmetry forbids. Where it makes a site's atoms differ, the largest is given. An NQR line leaves out the hyperfine field of that order, which would split it.", "The remaining notes are on the crystal's structure and ground state.", "Without a U, r²SCAN can turn an insulating oxide or halide with moments into a metal.", "The magnetic orders were compared without spin–orbit coupling, which is strong on Re, and can change which is lowest.", "r²SCAN can give a metal moments that are too large, or that the real one lacks, and can choose the wrong order."], "caution": "Some of these results are doubtful; see the notes after them.", "structure": {"cell": {"a": 9.054}, "sites": [["La", "8c", 0.1586, 0.1586, 0.1586], ["Re", "12e", 0.3676, 0.5, 0], ["O", "2a", 0, 0, 0], ["O", "12d", 0.3225, 0, 0], ["O", "24f", 0.0198, 0.3436, 0.7161]], "relaxed_in": "r²SCAN", "starting_structure": "a calculated one from the Materials Project"}, "values": {"sites": {"La": {"Vzz_1e21_V_per_m2": 9.58, "asymmetry": 0.03, "isotope": "139La", "quadrupole_coupling_size_MHz": 47.7, "highest_NQR_line_MHz": 10.2}, "Re": {"Vzz_1e21_V_per_m2": 6.66, "asymmetry": 0.72, "isotope": "187Re", "quadrupole_coupling_size_MHz": 312, "highest_NQR_line_MHz": 86.6}, "O1": {"Vzz_1e21_V_per_m2": 0.02}, "O2": {"Vzz_1e21_V_per_m2": -5.78, "asymmetry": 0.09, "isotope": "17O", "quadrupole_coupling_size_MHz": 3.58, "highest_NQR_line_MHz": 1.07}, "O3": {"Vzz_1e21_V_per_m2": 5.14, "asymmetry": 0.19, "isotope": "17O", "quadrupole_coupling_size_MHz": 3.18, "highest_NQR_line_MHz": 0.947}}}, "ground_state": {"method": "r²SCAN", "program": "dft", "energy_above_hull_meV_per_atom": 0, "magnetic_order": "antiferromagnetic"}, "notes_on_the_results": {"notes": ["By Löwdin's projections, Re's d orbitals hold 4.99 electrons, and dxy + dx²−y² − (dxz + dyz)/2 − dz² is +0.13, with z along the axis of Vzz. These counts move charge from anions to cations, so they compare only between sites with like neighbours, and to about 0.03 electron. A positive imbalance makes Vzz more positive, but uneven p orbitals, which aren't counted, often outweigh it.", "At La, O1, O2 and O3, a coarser mesh of k-points may change the gradient by up to a quarter, or by 0.04 × 10²¹ V/m² where it is small.", "At O1 the asymmetry comes out as 0.00, and 17O's coupling and highest NQR line as 0.014 and 0.004 MHz. Only Vzz is given as a value, and it shows only that the gradient is near zero, since in a metal so small a one may be mostly the k-mesh's noise."]}, "run_times": {"this_property": ["r²SCAN single point with electric field gradients, 2 runs (29 atoms, spin-polarised, 800 eV cutoff): 7.0 min (175 k-points) and 14 min (256 k-points) on 16 vCPUs (AMD EPYC).", "r²SCAN single point (29 atoms, 256 k-points, spin-polarised): 3.0 min on 16 vCPUs (AMD EPYC).", "Together these used 6.4 vCPU-hours."]}}